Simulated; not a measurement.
{"formula": "Zr6CN", "space_group": "P-31c", "property": "surface energy and work function", "of": {"face": "(2 -1 -1 2)", "terminations": ["2 Zr, with Zr at 0.12 Å beneath it as cut", "C, with 2 Zr at 1.00 Å beneath it as cut"]}, "method": {"name": "r²SCAN on a slab", "program": "dft", "known_error": "In our r²SCAN tests, work functions were 0.2 eV too low on average and up to 0.7 (37 faces of 16 crystals), and five elements' mean surface energies within 21% of measurement; compounds' are untested."}, "notes": ["The surface stress is rough: in our test on one face of a metal, it went from 0.8 to 1.9 N/m with the mesh and the thickness.", "The cut breaks 35.3 Zr–Zr (3.19 to 3.45 Å), 5.0 Zr–C (2.30 Å) and 3.4 Zr–N (2.27 Å) bonds per nm², for the two new faces together.", "The slab's two sides differ, so its energy and stress are their means, and any pair of numbers is in the order of the terminations.", "The slab is bare and stoichiometric. A learned potential (PET-OMat) chose its cut and starting positions, from which r²SCAN relaxed it, with its middle held. A reconstruction may have been missed, and no other thickness was tried."], "caution": "Some of these results are doubtful; see the notes after them.", "structure": {"cell": {"a": 5.715, "c": 10.59}, "sites": [["Zr", "12i", 0.0152, 0.3325, 0.1236], ["C", "2c", "1/3", "2/3", 0.25], ["N", "2b", 0, 0, 0]], "relaxed_in": "r²SCAN", "starting_structure": "a calculated one from the Alexandria database", "slab": {"atoms": 80, "thickness_A": 12.6, "surface_cell": {"a": 9.9, "b": 12.03, "gamma": 90.0}}}, "values": {"mean_surface_energy_J_per_m2": 1.89, "work_function_eV": [3.73, 3.65], "mean_tensile_surface_stress_averaged_over_directions_N_per_m": 1.0, "outer_atoms_move_out_from_slab_middle_A": [{"Zr": -0.16}, {"C": -1.08}]}, "ground_state": {"method": "r²SCAN", "program": "dft", "energy_above_hull_meV_per_atom": 67, "magnetic_order": "none"}, "notes_on_the_results": {"notes": ["Relaxing moves C atoms by up to 1.1 Å, so the values are of a face that has rearranged, and may no longer end as it was cut.", "Another cut of this face gives 1.85 J/m²."]}, "run_times": {"this_property": ["The learned potential PET-OMat, first guess at the structure, which DFT may not use (16 atoms): 7 s on 4 vCPUs (AMD EPYC).", "The learned potential PET-OMat, screening and relaxations of candidate slabs, 3 runs (at most 112 atoms): from 40 s (1 face) to 4.6 min (14 faces) on 16 vCPUs, summing to 6.2 min.", "r²SCAN relaxation in a fixed cell, 6 runs (cell with vacuum): from 15 s (16 atoms, 49 k-points, 5 steps) to 3.6 min (80 atoms, 12 k-points, 9 steps) on 16 vCPUs (AMD EPYC), summing to 11 min.", "r²SCAN single point, 10 runs: from 10 s (16 atoms, 100 k-points, cell with vacuum) to 3.4 min (80 atoms, 30 k-points, cell with vacuum) on 16 vCPUs (AMD EPYC), summing to 16 min.", "Together these used 8.8 vCPU-hours.", "These runs were for 6 cuts of its faces together."]}}